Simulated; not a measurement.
{"series": "Added H atoms in amorphous In–W oxide (In:W = 14:1)", "what_changes": "the site", "about": "These values are gathered from the members' own records, and the series may have further members that aren't given here. A pair of members is compared in the methods that have both. The methods disagree on it if two put it in opposite orders, each by more than any stated margin, and it's otherwise too close to tell if one is within that margin. Signs are counted likewise. A percentage is null where the mean size is within the margin. Agreement between methods doesn't show that they're right.", "quantities": [{"quantity": "the level (+1/−1) from the conduction edge, in eV", "methods_and_checks": ["Plane-wave PAW DFT, in periodic amorphous cells of 52 to 72 metal atoms that a learned potential quenched and r²SCAN relaxed. r²SCAN found the structures, and the hybrids are single points there. DD-PBE0 has 1/ε∞ of exact exchange, and HISS is a double range-separated hybrid. \"HSE06, relaxed\" is no single point, but has each structure converged again in HSE06. At each charge DFT relaxed starting structures about the site, and for a full shell that stayed there a learned potential proposed more. The lowest form at the site was taken, which needn't be the lowest in the cell. Where hops were searched, it then settled, step by step, into any lower minimum that it reaches with its electrons kept, either over less than 0.2 eV or, if that minimum is no hop away, by a way no higher than its lowest hop. Values are for the settled form unless they say otherwise. No search was made for single electrons on one or two W ions, which r²SCAN may not hold. H was searched throughout one sphere, of radius 3.5 Å about an O, so its forms lie at different places. At +1 it's a hydroxyl. At −1 it was searched as H⁻ on metal, and separately as a hydroxyl beside two electrons that metals trap within 4.2 Å of the H, and a level takes the lower of those in each method unless it says otherwise. That second search mostly began by drawing two metals together as the O between them made way, or by making room for a lone pair on any Sn, Sb or Ge. It had no learned potential, hops or settling, so how fast its form arises is unknown, and charge 0 wasn't started from it. A formation energy has the Fermi level at the conduction edge, counts O from ½O₂ and H from ½H₂ at rest, and has Kumagai and Oba's correction for a charge's images. A level (q/q′) is the Fermi level at which those charges tie. Levels are counted from the same method's conduction edge in the perfect cell, with its atoms at rest, so a negative one is in the gap and a positive one in the band. A site that has no such form, as one that traps nothing, has no value. A random sample of defects was repeated, across some tens of amorphous oxides of In or Sn with various other cations. From each method's conduction edge, 136 levels lay on average 0.53 eV higher in r²SCAN than in the RPA with G₀W₀'s edge, and 0.38 higher in HSE06 (20 and 14% of G₀W₀'s gap). DD-PBE0's and HISS's differed from the RPA's by 2 and 4% of it (root mean squares), though their gaps are 19 and 23% wider. None of those was a one-electron level, or that of a hydroxyl's own search. Shallow forms may ionise in a larger cell. Nothing that this method gives for defects in this film has been checked against measurements. Against six measured amorphous oxides with Sn or Mg, HSE06's gaps were on average 31% too narrow, and HISS's and DD-PBE0's 12 and 15% off (root mean squares). What follows is of the same method in oxides of In, Ga and Zn alone. We found no measured thermodynamic level or formation energy of this defect in an amorphous film, so those and their trends with composition are unchecked. r²SCAN and HSE06 make H a shallow donor in crystalline ZnO, In₂O₃ and β-Ga₂O₃, as H or muonium is observed to be, while DD-PBE0 and HISS put its (+1/−1) level 0.3 eV under β-Ga₂O₃'s conduction edge. In dense amorphous InGaZnO₄ each method makes the lowest H⁺ stabler than the lowest H⁻ up to the conduction edge, in all eight cells, and in HSE06 no neutral atom was stable at any of 58 sites, as measured carriers and muons imply. A hydroxyl beside two trapped electrons, which was searched after that check, is stabler than the cell's lowest H⁺ at the edge in one of them in DD-PBE0 and HISS, and in none in r²SCAN or HSE06. With no bar set, H⁻'s filled level there (at the 50 or so sites where it stood out from the valence band) was on average 27% shallower in HSE06 than a measured state that grows with H but may be OH's, and 3 to 6% deeper in HISS and DD-PBE0. Five of hydrogen's harmonic wavenumbers in crystalline ZnO and In₂O₃ were 5.3% from measured ones in r²SCAN (root mean square, with the stretches' anharmonicity taken out), which just misses our bar of 5%. HSE06's gap of amorphous InGaZnO₄ is 21% under measured ones, and DD-PBE0's and HISS's are 8 to 9% over."], "members": [{"member": "cell 1, site 107", "note": "Its trapped form is shallow in r²SCAN.", "r²SCAN": 1.12}, {"member": "cell 1, site 88", "note": "Its trapped form is shallow in r²SCAN.", "r²SCAN": 1.16}, {"member": "cell 1, site 95", "r²SCAN": 1.02}, {"member": "cell 2, site 102", "note": "Its trapped form is shallow in r²SCAN.", "r²SCAN": 0.92}, {"member": "cell 2, site 130", "note": "Its trapped form is shallow in r²SCAN.", "r²SCAN": 1.04}, {"member": "cell 2, site 141", "note": "Its trapped form is shallow in r²SCAN.", "r²SCAN": 0.74}, {"member": "cell 3, site 106", "r²SCAN": 0.93}, {"member": "cell 3, site 133", "note": "Its trapped form is shallow in r²SCAN.", "r²SCAN": 1.1}, {"member": "cell 3, site 94", "note": "Its trapped form is shallow in r²SCAN.", "r²SCAN": 0.86}, {"member": "cell 4, site 150", "note": "Its trapped form is shallow in r²SCAN.", "r²SCAN": 1.01}, {"member": "cell 4, site 154"}, {"member": "cell 4, site 98", "note": "Its trapped form is shallow in r²SCAN.", "r²SCAN": 0.56}, {"member": "cell 5, site 113", "r²SCAN": 0.77}, {"member": "cell 5, site 85", "note": "Its trapped form is shallow in r²SCAN.", "r²SCAN": 1.52}, {"member": "cell 5, site 91", "note": "Its trapped form is shallow in r²SCAN.", "r²SCAN": 0.9}, {"member": "cell 6, site 119", "note": "Its trapped form is shallow in r²SCAN.", "r²SCAN": 0.99}, {"member": "cell 6, site 130", "note": "Its trapped form is shallow in r²SCAN.", "r²SCAN": 1.24}, {"member": "cell 6, site 139", "note": "Its trapped form is shallow in r²SCAN.", "r²SCAN": 1.02}]}, {"quantity": "the level (+1/−1) from the conduction edge once each charge has made the most downhill of its lowest few hops, if any, in eV", "methods_and_checks": ["Plane-wave PAW DFT, in periodic amorphous cells of 52 to 72 metal atoms that a learned potential quenched and r²SCAN relaxed. r²SCAN found the structures, and the hybrids are single points there. DD-PBE0 has 1/ε∞ of exact exchange, and HISS is a double range-separated hybrid. \"HSE06, relaxed\" is no single point, but has each structure converged again in HSE06. At each charge DFT relaxed starting structures about the site, and for a full shell that stayed there a learned potential proposed more. The lowest form at the site was taken, which needn't be the lowest in the cell. Where hops were searched, it then settled, step by step, into any lower minimum that it reaches with its electrons kept, either over less than 0.2 eV or, if that minimum is no hop away, by a way no higher than its lowest hop. Values are for the settled form unless they say otherwise. No search was made for single electrons on one or two W ions, which r²SCAN may not hold. H was searched throughout one sphere, of radius 3.5 Å about an O, so its forms lie at different places. At +1 it's a hydroxyl. At −1 it was searched as H⁻ on metal, and separately as a hydroxyl beside two electrons that metals trap within 4.2 Å of the H, and a level takes the lower of those in each method unless it says otherwise. That second search mostly began by drawing two metals together as the O between them made way, or by making room for a lone pair on any Sn, Sb or Ge. It had no learned potential, hops or settling, so how fast its form arises is unknown, and charge 0 wasn't started from it. A formation energy has the Fermi level at the conduction edge, counts O from ½O₂ and H from ½H₂ at rest, and has Kumagai and Oba's correction for a charge's images. A level (q/q′) is the Fermi level at which those charges tie. Levels are counted from the same method's conduction edge in the perfect cell, with its atoms at rest, so a negative one is in the gap and a positive one in the band. A site that has no such form, as one that traps nothing, has no value. A random sample of defects was repeated, across some tens of amorphous oxides of In or Sn with various other cations. From each method's conduction edge, 136 levels lay on average 0.53 eV higher in r²SCAN than in the RPA with G₀W₀'s edge, and 0.38 higher in HSE06 (20 and 14% of G₀W₀'s gap). DD-PBE0's and HISS's differed from the RPA's by 2 and 4% of it (root mean squares), though their gaps are 19 and 23% wider. None of those was a one-electron level, or that of a hydroxyl's own search. Shallow forms may ionise in a larger cell. Nothing that this method gives for defects in this film has been checked against measurements. Against six measured amorphous oxides with Sn or Mg, HSE06's gaps were on average 31% too narrow, and HISS's and DD-PBE0's 12 and 15% off (root mean squares). What follows is of the same method in oxides of In, Ga and Zn alone. We found no measured thermodynamic level or formation energy of this defect in an amorphous film, so those and their trends with composition are unchecked. r²SCAN and HSE06 make H a shallow donor in crystalline ZnO, In₂O₃ and β-Ga₂O₃, as H or muonium is observed to be, while DD-PBE0 and HISS put its (+1/−1) level 0.3 eV under β-Ga₂O₃'s conduction edge. In dense amorphous InGaZnO₄ each method makes the lowest H⁺ stabler than the lowest H⁻ up to the conduction edge, in all eight cells, and in HSE06 no neutral atom was stable at any of 58 sites, as measured carriers and muons imply. A hydroxyl beside two trapped electrons, which was searched after that check, is stabler than the cell's lowest H⁺ at the edge in one of them in DD-PBE0 and HISS, and in none in r²SCAN or HSE06. With no bar set, H⁻'s filled level there (at the 50 or so sites where it stood out from the valence band) was on average 27% shallower in HSE06 than a measured state that grows with H but may be OH's, and 3 to 6% deeper in HISS and DD-PBE0. Five of hydrogen's harmonic wavenumbers in crystalline ZnO and In₂O₃ were 5.3% from measured ones in r²SCAN (root mean square, with the stretches' anharmonicity taken out), which just misses our bar of 5%. HSE06's gap of amorphous InGaZnO₄ is 21% under measured ones, and DD-PBE0's and HISS's are 8 to 9% over."], "members": [{"member": "cell 1, site 107", "note": "Its trapped form is shallow in r²SCAN.", "r²SCAN": 1.12}, {"member": "cell 1, site 88", "note": "Its trapped form is shallow in r²SCAN.", "r²SCAN": 1.16}, {"member": "cell 1, site 95", "r²SCAN": 1.02}, {"member": "cell 2, site 102", "note": "Its trapped form is shallow in r²SCAN.", "r²SCAN": 0.92}, {"member": "cell 2, site 130", "note": "Its trapped form is shallow in r²SCAN.", "r²SCAN": 1.04}, {"member": "cell 2, site 141", "note": "Its trapped form is shallow in r²SCAN.", "r²SCAN": 0.74}, {"member": "cell 3, site 106", "r²SCAN": 0.93}, {"member": "cell 3, site 133", "note": "Its trapped form is shallow in r²SCAN.", "r²SCAN": 1.1}, {"member": "cell 3, site 94", "note": "Its trapped form is shallow in r²SCAN.", "r²SCAN": 0.86}, {"member": "cell 4, site 150", "note": "Its trapped form is shallow in r²SCAN.", "r²SCAN": 1.01}, {"member": "cell 4, site 154", "r²SCAN": 1.0}, {"member": "cell 4, site 98", "note": "Its trapped form is shallow in r²SCAN.", "r²SCAN": 0.7}, {"member": "cell 5, site 113", "r²SCAN": 0.77}, {"member": "cell 5, site 85", "note": "Its trapped form is shallow in r²SCAN.", "r²SCAN": 1.52}, {"member": "cell 5, site 91", "note": "Its trapped form is shallow in r²SCAN.", "r²SCAN": 0.9}, {"member": "cell 6, site 119", "note": "Its trapped form is shallow in r²SCAN.", "r²SCAN": 0.99}, {"member": "cell 6, site 130", "note": "Its trapped form is shallow in r²SCAN.", "r²SCAN": 1.26}, {"member": "cell 6, site 139", "note": "Its trapped form is shallow in r²SCAN.", "r²SCAN": 1.02}]}, {"quantity": "the formation energy at charge +1, in eV"}, {"quantity": "the formation energy at charge −1, in eV"}, {"quantity": "the level (+1/−1) from the conduction edge with H⁻ alone at −1, in eV", "methods_and_checks": ["Plane-wave PAW DFT, in periodic amorphous cells of 52 to 72 metal atoms that a learned potential quenched and r²SCAN relaxed. r²SCAN found the structures, and the hybrids are single points there. DD-PBE0 has 1/ε∞ of exact exchange, and HISS is a double range-separated hybrid. \"HSE06, relaxed\" is no single point, but has each structure converged again in HSE06. At each charge DFT relaxed starting structures about the site, and for a full shell that stayed there a learned potential proposed more. The lowest form at the site was taken, which needn't be the lowest in the cell. Where hops were searched, it then settled, step by step, into any lower minimum that it reaches with its electrons kept, either over less than 0.2 eV or, if that minimum is no hop away, by a way no higher than its lowest hop. Values are for the settled form unless they say otherwise. No search was made for single electrons on one or two W ions, which r²SCAN may not hold. H was searched throughout one sphere, of radius 3.5 Å about an O, so its forms lie at different places. At +1 it's a hydroxyl. At −1 it was searched as H⁻ on metal, and separately as a hydroxyl beside two electrons that metals trap within 4.2 Å of the H, and a level takes the lower of those in each method unless it says otherwise. That second search mostly began by drawing two metals together as the O between them made way, or by making room for a lone pair on any Sn, Sb or Ge. It had no learned potential, hops or settling, so how fast its form arises is unknown, and charge 0 wasn't started from it. A formation energy has the Fermi level at the conduction edge, counts O from ½O₂ and H from ½H₂ at rest, and has Kumagai and Oba's correction for a charge's images. A level (q/q′) is the Fermi level at which those charges tie. Levels are counted from the same method's conduction edge in the perfect cell, with its atoms at rest, so a negative one is in the gap and a positive one in the band. A site that has no such form, as one that traps nothing, has no value. A random sample of defects was repeated, across some tens of amorphous oxides of In or Sn with various other cations. From each method's conduction edge, 136 levels lay on average 0.53 eV higher in r²SCAN than in the RPA with G₀W₀'s edge, and 0.38 higher in HSE06 (20 and 14% of G₀W₀'s gap). DD-PBE0's and HISS's differed from the RPA's by 2 and 4% of it (root mean squares), though their gaps are 19 and 23% wider. None of those was a one-electron level, or that of a hydroxyl's own search. Shallow forms may ionise in a larger cell. Nothing that this method gives for defects in this film has been checked against measurements. Against six measured amorphous oxides with Sn or Mg, HSE06's gaps were on average 31% too narrow, and HISS's and DD-PBE0's 12 and 15% off (root mean squares). What follows is of the same method in oxides of In, Ga and Zn alone. We found no measured thermodynamic level or formation energy of this defect in an amorphous film, so those and their trends with composition are unchecked. r²SCAN and HSE06 make H a shallow donor in crystalline ZnO, In₂O₃ and β-Ga₂O₃, as H or muonium is observed to be, while DD-PBE0 and HISS put its (+1/−1) level 0.3 eV under β-Ga₂O₃'s conduction edge. In dense amorphous InGaZnO₄ each method makes the lowest H⁺ stabler than the lowest H⁻ up to the conduction edge, in all eight cells, and in HSE06 no neutral atom was stable at any of 58 sites, as measured carriers and muons imply. A hydroxyl beside two trapped electrons, which was searched after that check, is stabler than the cell's lowest H⁺ at the edge in one of them in DD-PBE0 and HISS, and in none in r²SCAN or HSE06. With no bar set, H⁻'s filled level there (at the 50 or so sites where it stood out from the valence band) was on average 27% shallower in HSE06 than a measured state that grows with H but may be OH's, and 3 to 6% deeper in HISS and DD-PBE0. Five of hydrogen's harmonic wavenumbers in crystalline ZnO and In₂O₃ were 5.3% from measured ones in r²SCAN (root mean square, with the stretches' anharmonicity taken out), which just misses our bar of 5%. HSE06's gap of amorphous InGaZnO₄ is 21% under measured ones, and DD-PBE0's and HISS's are 8 to 9% over."], "members": [{"member": "cell 1, site 107", "r²SCAN": 1.46}, {"member": "cell 1, site 88", "r²SCAN": 1.46}, {"member": "cell 1, site 95", "r²SCAN": 1.35}, {"member": "cell 2, site 102", "r²SCAN": 1.0}, {"member": "cell 2, site 130", "r²SCAN": 1.35}, {"member": "cell 2, site 141", "r²SCAN": 1.06}, {"member": "cell 3, site 106", "r²SCAN": 1.16}, {"member": "cell 3, site 133", "r²SCAN": 1.17}, {"member": "cell 3, site 94", "r²SCAN": 1.16}, {"member": "cell 4, site 150", "r²SCAN": 1.3}, {"member": "cell 4, site 154", "r²SCAN": 1.33}, {"member": "cell 4, site 98", "r²SCAN": 1.04}, {"member": "cell 5, site 113", "r²SCAN": 1.3}, {"member": "cell 5, site 85", "r²SCAN": 1.54}, {"member": "cell 5, site 91", "r²SCAN": 1.37}, {"member": "cell 6, site 119", "r²SCAN": 1.21}, {"member": "cell 6, site 130", "r²SCAN": 1.46}, {"member": "cell 6, site 139", "r²SCAN": 1.47}]}, {"quantity": "the formation energy at charge −1 with H⁻ alone, in eV"}, {"quantity": "the energy at charge −1 of the hydroxyl beside trapped electrons, over H⁻'s, in eV", "methods_and_checks": ["Plane-wave PAW DFT, in periodic amorphous cells of 52 to 72 metal atoms that a learned potential quenched and r²SCAN relaxed. r²SCAN found the structures, and the hybrids are single points there. DD-PBE0 has 1/ε∞ of exact exchange, and HISS is a double range-separated hybrid. \"HSE06, relaxed\" is no single point, but has each structure converged again in HSE06. At each charge DFT relaxed starting structures about the site, and for a full shell that stayed there a learned potential proposed more. The lowest form at the site was taken, which needn't be the lowest in the cell. Where hops were searched, it then settled, step by step, into any lower minimum that it reaches with its electrons kept, either over less than 0.2 eV or, if that minimum is no hop away, by a way no higher than its lowest hop. Values are for the settled form unless they say otherwise. No search was made for single electrons on one or two W ions, which r²SCAN may not hold. H was searched throughout one sphere, of radius 3.5 Å about an O, so its forms lie at different places. At +1 it's a hydroxyl. At −1 it was searched as H⁻ on metal, and separately as a hydroxyl beside two electrons that metals trap within 4.2 Å of the H, and a level takes the lower of those in each method unless it says otherwise. That second search mostly began by drawing two metals together as the O between them made way, or by making room for a lone pair on any Sn, Sb or Ge. It had no learned potential, hops or settling, so how fast its form arises is unknown, and charge 0 wasn't started from it. A formation energy has the Fermi level at the conduction edge, counts O from ½O₂ and H from ½H₂ at rest, and has Kumagai and Oba's correction for a charge's images. A level (q/q′) is the Fermi level at which those charges tie. Levels are counted from the same method's conduction edge in the perfect cell, with its atoms at rest, so a negative one is in the gap and a positive one in the band. A site that has no such form, as one that traps nothing, has no value. A random sample of defects was repeated, across some tens of amorphous oxides of In or Sn with various other cations. From each method's conduction edge, 136 levels lay on average 0.53 eV higher in r²SCAN than in the RPA with G₀W₀'s edge, and 0.38 higher in HSE06 (20 and 14% of G₀W₀'s gap). DD-PBE0's and HISS's differed from the RPA's by 2 and 4% of it (root mean squares), though their gaps are 19 and 23% wider. None of those was a one-electron level, or that of a hydroxyl's own search. Shallow forms may ionise in a larger cell. Nothing that this method gives for defects in this film has been checked against measurements. Against six measured amorphous oxides with Sn or Mg, HSE06's gaps were on average 31% too narrow, and HISS's and DD-PBE0's 12 and 15% off (root mean squares). What follows is of the same method in oxides of In, Ga and Zn alone. We found no measured thermodynamic level or formation energy of this defect in an amorphous film, so those and their trends with composition are unchecked. r²SCAN and HSE06 make H a shallow donor in crystalline ZnO, In₂O₃ and β-Ga₂O₃, as H or muonium is observed to be, while DD-PBE0 and HISS put its (+1/−1) level 0.3 eV under β-Ga₂O₃'s conduction edge. In dense amorphous InGaZnO₄ each method makes the lowest H⁺ stabler than the lowest H⁻ up to the conduction edge, in all eight cells, and in HSE06 no neutral atom was stable at any of 58 sites, as measured carriers and muons imply. A hydroxyl beside two trapped electrons, which was searched after that check, is stabler than the cell's lowest H⁺ at the edge in one of them in DD-PBE0 and HISS, and in none in r²SCAN or HSE06. With no bar set, H⁻'s filled level there (at the 50 or so sites where it stood out from the valence band) was on average 27% shallower in HSE06 than a measured state that grows with H but may be OH's, and 3 to 6% deeper in HISS and DD-PBE0. Five of hydrogen's harmonic wavenumbers in crystalline ZnO and In₂O₃ were 5.3% from measured ones in r²SCAN (root mean square, with the stretches' anharmonicity taken out), which just misses our bar of 5%. HSE06's gap of amorphous InGaZnO₄ is 21% under measured ones, and DD-PBE0's and HISS's are 8 to 9% over."], "members": [{"member": "cell 1, site 107", "note": "Its trapped form is shallow in r²SCAN."}, {"member": "cell 1, site 88", "note": "Its trapped form is shallow in r²SCAN.", "r²SCAN": -0.61}, {"member": "cell 1, site 95"}, {"member": "cell 2, site 102", "note": "Its trapped form is shallow in r²SCAN.", "r²SCAN": -0.15}, {"member": "cell 2, site 130", "note": "Its trapped form is shallow in r²SCAN.", "r²SCAN": -0.62}, {"member": "cell 2, site 141", "note": "Its trapped form is shallow in r²SCAN.", "r²SCAN": -0.65}, {"member": "cell 3, site 106", "r²SCAN": -0.46}, {"member": "cell 3, site 133", "note": "Its trapped form is shallow in r²SCAN.", "r²SCAN": -0.13}, {"member": "cell 3, site 94", "note": "Its trapped form is shallow in r²SCAN.", "r²SCAN": -0.59}, {"member": "cell 4, site 150", "note": "Its trapped form is shallow in r²SCAN.", "r²SCAN": -0.58}, {"member": "cell 4, site 154", "r²SCAN": -0.73}, {"member": "cell 4, site 98", "note": "Its trapped form is shallow in r²SCAN."}, {"member": "cell 5, site 113", "r²SCAN": -1.07}, {"member": "cell 5, site 85", "note": "Its trapped form is shallow in r²SCAN.", "r²SCAN": -0.04}, {"member": "cell 5, site 91", "note": "Its trapped form is shallow in r²SCAN."}, {"member": "cell 6, site 119", "note": "Its trapped form is shallow in r²SCAN.", "r²SCAN": -0.43}, {"member": "cell 6, site 130", "note": "Its trapped form is shallow in r²SCAN.", "r²SCAN": -0.44}, {"member": "cell 6, site 139", "note": "Its trapped form is shallow in r²SCAN.", "r²SCAN": -0.89}]}, {"quantity": "the barrier of the lowest hop found at charge +1 (the proton moves to another O), in eV"}, {"quantity": "the barrier of the lowest hop found at charge −1 (H moves among the metals), in eV"}, {"quantity": "the barrier of the lowest hop found at charge −1 (from H on metal to a hydroxyl), in eV"}]}